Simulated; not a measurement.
{"formula": "Y3Sc7Ir4", "space_group": "C2/m", "property": "a calculation that gave no result", "of": {"calculation": "a Mössbauer calculation", "settings": {"element": "Ir"}}, "method": {"name": "a Mössbauer calculation, for the crystal as relaxed in r²SCAN", "program": "dft"}, "notes": ["The remaining notes are on the crystal's structure and ground state.", "r²SCAN can give a metal moments that are too large, or that the real one lacks, and can choose the wrong order."], "structure": {"cell": {"a": 16.515, "b": 4.341, "c": 10.682, "beta": 125.67}, "sites": [["Y", "2a", 0, 0, 0], ["Y", "4i", 0.3047, 0, 0.2979], ["Sc", "2c", 0, 0, 0.5], ["Sc", "4i", 0.1655, 0, 0.4175], ["Sc", "4i", 0.3093, 0, 0.9728], ["Sc", "4i", 0.4913, 0, 0.7183], ["Ir", "4i", 0.104, 0, 0.8399], ["Ir", "4i", 0.32, 0, 0.717]], "relaxed_in": "r²SCAN", "starting_structure": "a calculated one from the Alexandria database"}, "ground_state": {"method": "r²SCAN", "program": "dft", "energy_above_hull_meV_per_atom": 107, "magnetic_order": "antiferromagnetic"}, "notes_on_the_results": {"notes": ["The electrons settled in another state when they were calculated again."]}, "run_times": {"this_calculation": ["r²SCAN single point with electric field gradients (28 atoms, 180 k-points, spin-polarised, 800 eV cutoff): 60 min on 32 vCPUs (Intel Xeon).", "r²SCAN single point with electric field gradients, 2 runs (28 atoms, 96 k-points, spin-polarised, 800 eV cutoff): 47 min each on 16 vCPUs (Intel Xeon).", "Together these used 57 vCPU-hours."]}}